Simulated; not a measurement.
{"material": "amorphous SiO₂/largely crystalline HfO₂ with an oxide layer of 50% Pm and 50% Sm, at 10.9×10¹⁴ cations/cm²", "family": "thinner and thicker dipole layers between amorphous silica and largely crystalline hafnia", "design": {"dopant": "Pm", "codopant": "Sm", "share": 50, "cations": 12}, "added_cations_1e14_per_cm2": {"Pm": 5.44, "Sm": 5.44}, "method": "Learned potentials made this structure. NEP89 quenched the two films, and PET-MAD relaxed them, and then, with every mass set to 25 u, melted the middle of the stack at 5000 K, held it at 3200 K for 4.5 ps, cooled it to 1400 K in 9 ps and then to 100 K, and relaxed it. r²SCAN in our DFT code at 500 eV (PAW, Γ point, dipole correction) then relaxed it for up to 12 steps, towards 0.12 eV/Å. Atoms tagged 0 stayed where the potentials put them, and those tagged 2 moved as one body. The undoped stacks' and crystalline oxides' values were calculated beforehand in our DFT code, with the same PAW files. A threshold shift is the vacuum step of a blank, which is the same stack with a layer of HfO₂, less this stack's. The learned potential is poor for open 4f shells, so it melted La in place of Pm, and only the DFT relaxation tells the two apart. There Pm is trivalent, with its 4f electrons held in the core, so their levels are left out of the gap. The learned potential is poor for open 4f shells, so it melted Y in place of Sm, and only the DFT relaxation tells the two apart. There Sm is trivalent, with its 4f electrons held in the core, so their levels are left out of the gap. The blank's layer has as many cations as this one. What HSE06 adds to the blank is taken from a blank with eight. No cell was tested for whether bonds still join the silica to the hafnia.", "check_against_measurements": "At this dose the method failed its check. With La, Al and Y, mean shifts from the blank were 0.37 V off, where predicting no shift gives 0.29, though the three came out in the measured order. From the stack with no layer, which wasn't the check's zero, they were 0.20 V off. The measured values were interpolated or scaled from other doses, and the other elements and quantities are unchecked at this one. No measured shift was compared for Pm. No measured shift was compared for Sm.", "limits": "There is no silicon channel, gate metal or fixed charge, and the layer was put at the interface by hand. The potentials have no explicit long-range electrostatics. PET-MAD's energies favour large dipoles more than r²SCAN's do, so it probably exaggerates differences between layers. The slab's free faces can set its gap. The melt's height is fixed by an assumed volume for each oxide, which the added thickness mostly repeats.", "note": "This is one small glass. Its step scatters from glass to glass by 0.6 to 1.2 V, depending on the layer, so only the mean of many is a prediction. A state's shares are as our DFT code divides it among the atoms, and another division would give other shares.", "caution": "Some of these results are doubtful; see the notes after them.", "zero_of_the_shifts": "The blank only adds HfO₂ to HfO₂, which should shift nothing, yet its vacuum step lies 0.41 ± 0.05 V from that of the stack with no layer, for an unknown cause. So the zero of these shifts is unsure by about that much, and those from the blank were mostly more negative than the measured ones.", "threshold_shift_of_all_cells_V": {"mean": -0.766, "standard_error": 0.071, "cells": 128, "mean_from_the_stack_with_no_layer": -0.356}, "r2SCAN": {"vacuum_step_hafnia_less_silica_eV": 0.116, "slab_gap_eV": 3.848, "highest_filled_state_shares": {"O": 0.96, "Si": 0.0, "Hf": 0.04, "Pm": 0.0, "Sm": 0.0}, "lowest_empty_state_shares": {"O": 0.66, "Si": 0.24, "Hf": 0.0, "Pm": 0.04, "Sm": 0.05}, "threshold_shift_V": -1.962, "largest_force_left_eV_per_angstrom": 0.237, "dopants": {"Pm": {"effective_coordination_number": 4.84, "oxygen_bond_angstrom": 2.331, "share_of_its_oxygens_on_Si": 0.58, "share_of_its_oxygens_on_Hf": 0.33}, "Sm": {"effective_coordination_number": 5.1, "oxygen_bond_angstrom": 2.311, "share_of_its_oxygens_on_Si": 0.3, "share_of_its_oxygens_on_Hf": 0.48}}, "Si_O_Si_bridges": 40, "oxygens_on_one_Si": 16, "O_O_bonds": 0}, "structure_from_the_learned_potentials": {"cell_angstrom": [10.5, 10.5, 31.0], "elements": "O O Si O O O O Si Si O O Si O O O Si O O Si Si Si O O Si O O O Si O O Si Si O O O O O Si Si O O O Si Si O O Si O O Si O O O O O O O O O Si O Si Si O O O O Si Si O O Si O Hf O Hf O Hf Hf O O Hf Hf O O O O Hf O O O O O O O Hf O Hf O Hf O Hf O O Hf O O Hf O O O Hf O Hf O O O O O Hf O O O Hf O O O O Hf Hf O Hf Hf Hf O O O Hf O O O O O Hf O Pm Sm O Pm O O Sm Sm Sm O O Pm O O O Pm O O O O Sm O O Pm O O Sm Pm O", "tags": "011101000101001110010010000011001100010010101110111010100001101011110111112211121121222211222112111112122111222222221111121112121221121222211222111111111111111111111111111111", "positions_angstrom": [[2.293, 9.936, 7.279], [7.432, 0.208, 10.361], [4.398, 5.852, 11.522], [3.058, 5.053, 11.021], [10.026, 10.475, 7.484], [0.229, 0.229, 11.801], [7.614, 9.796, 6.175], [3.198, 8.731, 6.684], [0.568, 2.601, 8.752], [9.426, 7.217, 12.029], [9.346, 1.275, 5.387], [3.616, 1.447, 11.409], [1.461, 1.271, 8.76], [9.196, 4.045, 5.518], [6.217, 4.639, 14.993], [6.812, 5.701, 9.765], [1.644, 1.593, 15.121], [6.15, 9.936, 8.331], [1.002, 10.329, 8.178], [7.82, 7.364, 12.121], [3.392, 6.002, 7.56], [3.493, 7.612, 7.837], [8.357, 9.718, 16.472], [0.441, 7.893, 5.884], [5.853, 1.203, 6.369], [0.282, 7.858, 7.526], [1.754, 5.787, 7.627], [6.083, 5.442, 6.826], [7.267, 7.083, 10.542], [5.215, 1.048, 11.194], [0.398, 6.431, 8.336], [9.341, 2.633, 6.308], [8.031, 4.658, 9.802], [3.501, 2.615, 10.295], [2.081, 8.043, 5.612], [0.166, 2.857, 7.21], [4.703, 9.292, 6.202], [2.999, 4.049, 9.75], [6.062, 10.117, 6.714], [10.09, 9.16, 5.303], [4.524, 5.465, 13.104], [6.029, 2.026, 8.83], [0.473, 6.992, 11.558], [9.2, 10.286, 6.079], [0.922, 9.453, 9.535], [1.472, 3.814, 9.315], [3.121, 1.235, 14.48], [9.614, 5.577, 7.74], [3.324, 10.166, 14.239], [5.767, 5.93, 14.154], [9.745, 2.626, 9.728], [6.267, 6.156, 8.269], [4.35, 7.428, 11.345], [4.55, 5.86, 6.359], [2.843, 0.041, 11.053], [10.116, 6.56, 5.372], [7.469, 5.895, 6.053], [5.995, 3.833, 6.83], [8.076, 2.392, 7.287], [6.537, 1.529, 10.276], [3.159, 1.966, 12.874], [9.087, 5.544, 6.164], [8.776, 3.512, 10.721], [3.85, 4.76, 8.53], [1.355, 8.389, 11.773], [1.208, 6.109, 12.657], [5.603, 5.124, 10.674], [1.325, 9.864, 11.051], [6.465, 2.39, 7.312], [9.424, 3.938, 12.095], [0.44, 6.566, 9.951], [8.245, 8.385, 17.403], [6.469, 4.654, 21.968], [8.168, 0.818, 21.523], [4.656, 0.524, 23.688], [8.148, 1.786, 25.267], [9.893, 9.911, 21.947], [1.196, 6.073, 21.586], [2.735, 3.494, 20.011], [6.394, 2.937, 25.696], [4.859, 7.263, 19.868], [6.44, 8.576, 20.344], [9.894, 4.372, 24.164], [6.376, 7.154, 21.851], [4.656, 5.774, 23.682], [9.901, 0.496, 25.641], [1.145, 0.529, 23.683], [4.65, 7.034, 25.264], [10.074, 1.358, 17.183], [9.944, 7.16, 21.836], [9.904, 8.187, 25.694], [8.152, 8.502, 23.88], [4.653, 8.501, 23.875], [6.295, 1.786, 21.442], [9.836, 4.633, 22.036], [4.649, 1.786, 25.267], [10.254, 4.766, 17.781], [4.674, 5.926, 21.541], [8.326, 4.789, 19.835], [8.249, 5.023, 17.72], [6.024, 2.027, 18.284], [1.146, 1.787, 25.265], [1.223, 9.851, 20.034], [1.145, 3.253, 23.874], [1.147, 7.037, 25.26], [9.944, 1.922, 21.843], [6.771, 8.528, 18.168], [9.96, 3.394, 20.434], [6.405, 0.496, 25.638], [4.648, 3.248, 23.872], [2.898, 5.744, 25.626], [9.901, 9.624, 24.167], [8.144, 5.78, 23.683], [2.897, 4.367, 24.162], [8.146, 3.252, 23.876], [1.14, 5.777, 23.68], [2.976, 3.389, 17.99], [3.142, 1.858, 21.182], [6.47, 9.837, 22.021], [9.931, 8.584, 20.317], [2.848, 4.645, 22.037], [2.898, 8.184, 25.692], [1.008, 2.19, 19.846], [4.66, 0.577, 21.6], [8.162, 7.473, 20.143], [6.399, 5.744, 25.64], [1.064, 7.352, 19.888], [6.398, 8.186, 25.697], [2.91, 8.526, 20.049], [6.404, 9.619, 24.169], [8.156, 0.529, 23.685], [1.21, 0.749, 21.456], [8.137, 6.046, 21.596], [6.397, 4.371, 24.166], [0.093, 3.919, 15.073], [9.896, 2.938, 25.694], [2.898, 0.495, 25.634], [8.15, 7.034, 25.268], [2.897, 2.936, 25.692], [2.878, 9.922, 22.038], [8.402, 2.193, 19.845], [1.15, 8.504, 23.87], [9.895, 5.745, 25.636], [2.901, 9.62, 24.167], [2.958, 7.17, 21.588], [5.659, 9.07, 10.297], [6.432, 3.442, 20.001], [7.433, 8.897, 12.346], [0.975, 6.989, 17.272], [2.982, 7.952, 18.092], [7.477, 2.537, 11.173], [0.905, 3.012, 17.001], [5.144, 3.29, 16.838], [8.654, 0.268, 12.195], [8.881, 1.183, 14.103], [6.163, 5.024, 17.994], [5.061, 7.035, 17.441], [2.34, 5.974, 15.469], [8.209, 6.846, 16.782], [4.498, 4.489, 20.102], [2.682, 7.957, 14.16], [7.972, 3.316, 16.748], [9.67, 8.407, 18.232], [7.075, 6.335, 13.145], [1.116, 4.702, 20.11], [8.004, 1.084, 17.944], [4.648, 9.811, 20.047], [8.13, 10.078, 19.928], [8.519, 3.486, 14.355], [5.14, 7.15, 14.997], [4.202, 2.136, 15.26], [10.318, 0.067, 15.508], [1.917, 4.345, 13.88], [0.918, 8.622, 15.491]]}, "structure_after_r2SCAN": {"cell_angstrom": [10.5, 10.5, 31.0], "elements": "O O Si O O O O Si Si O O Si O O O Si O O Si Si Si O O Si O O O Si O O Si Si O O O O O Si Si O O O Si Si O O Si O O Si O O O O O O O O O Si O Si Si O O O O Si Si O O Si O Hf O Hf O Hf Hf O O Hf Hf O O O O Hf O O O O O O O Hf O Hf O Hf O Hf O O Hf O O Hf O O O Hf O Hf O O O O O Hf O O O Hf O O O O Hf Hf O Hf Hf Hf O O O Hf O O O O O Hf O Pm Sm O Pm O O Sm Sm Sm O O Pm O O O Pm O O O O Sm O O Pm O O Sm Pm O", "tags": "011101000101001110010010000011001100010010101110111010100001101011110111112211121121222211222112111112122111222222221111121112121221121222211222111111111111111111111111111111", "positions_angstrom": [[2.293, 9.936, 7.279], [7.641, 0.178, 10.21], [4.579, 5.744, 11.389], [3.222, 4.88, 11.032], [10.026, 10.475, 7.484], [0.615, 0.048, 12.052], [7.614, 9.796, 6.175], [3.198, 8.731, 6.684], [0.568, 2.601, 8.752], [9.633, 7.521, 11.942], [9.346, 1.275, 5.387], [3.804, 1.35, 11.16], [1.461, 1.271, 8.76], [9.196, 4.045, 5.518], [6.629, 4.521, 14.647], [6.942, 5.657, 9.667], [2.333, 1.661, 14.901], [6.15, 9.936, 8.331], [1.002, 10.329, 8.178], [8.01, 7.364, 11.938], [3.392, 6.002, 7.56], [3.493, 7.612, 7.837], [8.997, 9.553, 15.688], [0.441, 7.893, 5.884], [5.853, 1.203, 6.369], [0.282, 7.858, 7.526], [1.754, 5.787, 7.627], [6.083, 5.442, 6.826], [7.498, 7.036, 10.366], [5.379, 0.884, 11.044], [0.398, 6.431, 8.336], [9.341, 2.633, 6.308], [8.077, 4.543, 9.547], [3.621, 2.495, 10.037], [2.081, 8.043, 5.612], [0.166, 2.857, 7.21], [4.703, 9.292, 6.202], [3.051, 3.957, 9.704], [6.062, 10.117, 6.714], [10.09, 9.16, 5.303], [4.778, 5.386, 12.958], [6.029, 2.026, 8.83], [0.64, 6.981, 11.513], [9.2, 10.286, 6.079], [0.874, 9.502, 9.573], [1.491, 3.788, 9.351], [3.666, 1.123, 14.123], [9.614, 5.577, 7.74], [3.606, 10.059, 13.755], [6.11, 5.827, 13.897], [9.772, 2.529, 9.728], [6.267, 6.156, 8.269], [4.516, 7.317, 11.17], [4.55, 5.86, 6.359], [3.037, -0.051, 10.81], [10.116, 6.56, 5.372], [7.469, 5.895, 6.053], [5.995, 3.833, 6.83], [8.076, 2.392, 7.287], [6.69, 1.455, 10.18], [3.436, 1.966, 12.598], [9.087, 5.544, 6.164], [8.78, 3.505, 10.605], [3.85, 4.76, 8.53], [1.714, 8.248, 11.609], [1.316, 6.022, 12.56], [5.778, 5.024, 10.574], [1.556, 9.769, 11.033], [6.465, 2.39, 7.312], [9.424, 4.144, 11.879], [0.477, 6.531, 9.93], [8.843, 8.333, 16.735], [7.092, 4.699, 21.419], [8.805, 0.82, 20.985], [5.296, 0.562, 23.126], [8.788, 1.824, 24.705], [10.553, 9.929, 21.353], [1.809, 6.102, 21.016], [3.34, 3.529, 19.542], [7.034, 2.975, 25.134], [5.535, 7.289, 19.339], [7.097, 8.605, 19.815], [10.534, 4.41, 23.602], [7.025, 7.198, 21.32], [5.295, 5.812, 23.12], [10.541, 0.534, 25.079], [1.784, 0.568, 23.121], [5.29, 7.072, 24.702], [10.676, 1.114, 16.734], [10.564, 7.206, 21.246], [10.543, 8.225, 25.132], [8.791, 8.54, 23.318], [5.292, 8.539, 23.313], [6.929, 1.779, 20.926], [10.474, 4.682, 21.504], [5.288, 1.824, 24.705], [10.863, 5.019, 17.204], [5.314, 5.971, 20.99], [8.993, 4.769, 19.324], [8.855, 5.094, 17.261], [6.563, 1.955, 17.751], [1.785, 1.825, 24.704], [1.865, 9.857, 19.436], [1.785, 3.292, 23.312], [1.787, 7.075, 24.698], [10.577, 1.939, 21.365], [7.424, 8.672, 17.571], [10.564, 3.372, 19.971], [7.044, 0.534, 25.076], [5.288, 3.286, 23.31], [3.537, 5.782, 25.064], [10.54, 9.662, 23.605], [8.783, 5.818, 23.121], [3.536, 4.405, 23.6], [8.785, 3.291, 23.314], [1.779, 5.815, 23.118], [3.511, 3.386, 17.519], [3.774, 1.862, 20.618], [7.109, 9.853, 21.467], [10.546, 8.586, 19.713], [3.454, 4.67, 21.474], [3.538, 8.222, 25.13], [1.6, 2.199, 19.311], [5.293, 0.587, 21.045], [8.77, 7.432, 19.537], [7.038, 5.783, 25.078], [1.692, 7.362, 19.298], [7.038, 8.224, 25.135], [3.561, 8.539, 19.464], [7.043, 9.658, 23.608], [8.796, 0.567, 23.123], [1.836, 0.726, 20.891], [8.764, 6.069, 21.045], [7.036, 4.409, 23.604], [0.508, 3.705, 14.613], [10.535, 2.976, 25.132], [3.538, 0.533, 25.072], [8.789, 7.072, 24.706], [3.537, 2.974, 25.13], [3.503, 9.943, 21.471], [9.053, 2.136, 19.323], [1.79, 8.542, 23.308], [10.534, 5.784, 25.074], [3.541, 9.658, 23.605], [3.583, 7.188, 21.0], [5.857, 9.031, 10.308], [7.049, 3.443, 19.424], [7.384, 8.82, 12.16], [1.642, 6.946, 16.866], [3.68, 7.902, 17.545], [7.528, 2.522, 11.092], [1.346, 2.968, 16.667], [5.515, 3.227, 16.37], [8.884, 0.087, 12.094], [9.118, 1.265, 13.834], [6.774, 5.05, 17.505], [5.802, 7.064, 17.041], [2.801, 5.791, 15.109], [8.591, 6.814, 16.178], [5.075, 4.552, 19.55], [3.163, 7.774, 13.844], [8.707, 3.33, 16.425], [10.243, 8.326, 17.605], [7.368, 6.243, 12.887], [1.695, 4.704, 19.558], [8.536, 0.894, 17.374], [5.292, 9.821, 19.491], [8.779, 10.034, 19.409], [8.895, 3.451, 14.08], [5.515, 7.08, 14.705], [4.984, 1.772, 14.745], [11.038, -0.01, 14.909], [2.29, 4.27, 13.57], [1.51, 8.445, 15.098]]}, "notes_on_the_results": {"known_limit": "Where our DFT code holds a lanthanide's 4f shell in the core, it uses pslibrary's PAW files with an added f projector. That projector was set by agreement with VASP, so a repeat in VASP isn't wholly independent. "}, "run_times": ["melt and quench of 2 cells with the learned potential PET-MAD, 64 runs (174 atoms): 3,325 to 5,804 s each on 4 vCPUs (AMD EPYC, Intel Xeon).", "r²SCAN relaxation in our DFT code, 128 runs (174 atoms): 193 to 1,130 s each on 16 vCPUs (AMD EPYC, Intel Xeon).", "HSE06 single point in our DFT code, 4 runs (174 atoms): 570 to 1,102 s each on 16 vCPUs (AMD EPYC, Intel Xeon)."]}